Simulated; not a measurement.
{"series": "Exchange of hydroxide, oxide or water for H₃PO₄, to give Sb(III) with 1 × phosphate, at a net charge of q", "what_changes": "the net charge q, by protons", "about": "These values are gathered from the members' own records, and the series may have further members that aren't given here. A pair of members is compared in the methods that have both. The methods disagree on it if two put it in opposite orders, each by more than any stated margin, and it's otherwise too close to tell if one is within that margin. Signs are counted likewise. A percentage is null where the mean size is within the margin. Agreement between methods doesn't show that they're right.", "quantities": [{"quantity": "log₁₀ K of exchange, with 12 outer waters", "methods_and_checks": ["Single points in def2-TZVPD and SMD water, with any CCSD(T) in a local approximation (DLPNO) and near its basis limit, on B3LYP-D4's structures and vibrations of the lowest forms that a learned potential proposed, at 25 °C. Any CCSD(T) has ωB97M-V's outer waters. All methods share their arrangements, which scatter by about 6 kJ/mol a solute, so small differences between members may be chance. We found too few measured constants of this sort to check it. As a rough guide, this is the check of our binding constants. Against 553 binding constants that were measured, or follow from measured constants, ωB97M-V's values with 12 outer waters were 2.5 powers of ten off on average (50% of their mean size), with a mean error of +1.8."], "members": [{"member": "q = 0", "note": "[Sb(OH)₃] + H₃PO₄ + H₂O ⇌ [Sb(H₂PO₄)(OH)₂(H₂O)₂].", "ωB97M-V": 0.2, "PBE0-D3(BJ)": -2.9, "r²SCAN-D4": -3.6, "CCSD(T)": -1.6}, {"member": "q = −1", "note": "[Sb(OH)₄]⁻ + H₃PO₄ ⇌ [Sb(HPO₄)(OH)₂(H₂O)]⁻ + H₂O.", "ωB97M-V": 11.7, "PBE0-D3(BJ)": 9.1, "r²SCAN-D4": 8.2, "CCSD(T)": 12.6}], "agreement": {"margin": 0.5, "all methods": {"on_each_member's_sign": {"agree": 1, "disagree": 0, "too_close_to_tell": 1}, "on_each_pair's_order": {"agree": 1, "disagree": 0}}, "PBE0-D3(BJ) against ωB97M-V": {"on_each_member's_sign": {"agree": 1, "disagree": 0, "too_close_to_tell": 1}, "on_each_pair's_order": {"agree": 1, "disagree": 0}, "mean_difference": -2.85, "mean_absolute_difference_as_percent_of_the_mean_size": 47.9, "mean_absolute_difference_in_changes_between_members_as_percent_of_their_mean_size": 4.3}, "r²SCAN-D4 against ωB97M-V": {"on_each_member's_sign": {"agree": 1, "disagree": 0, "too_close_to_tell": 1}, "on_each_pair's_order": {"agree": 1, "disagree": 0}, "mean_difference": -3.65, "mean_absolute_difference_as_percent_of_the_mean_size": 61.3, "mean_absolute_difference_in_changes_between_members_as_percent_of_their_mean_size": 2.6}, "CCSD(T) against ωB97M-V": {"on_each_member's_sign": {"agree": 1, "disagree": 0, "too_close_to_tell": 1}, "on_each_pair's_order": {"agree": 1, "disagree": 0}, "mean_difference": -0.45, "mean_absolute_difference_as_percent_of_the_mean_size": 22.7, "mean_absolute_difference_in_changes_between_members_as_percent_of_their_mean_size": 23.5}}}, {"quantity": "log₁₀ K of exchange, with no outer waters", "methods_and_checks": ["Single points in def2-TZVPD and SMD water, with any CCSD(T) in a local approximation (DLPNO) and near its basis limit, on B3LYP-D4's structures and vibrations of the lowest forms that a learned potential proposed, at 25 °C. Each species' form was chosen by ωB97M-V, allowing for outer waters, and so needn't be its lowest without them, or in another method. We found too few measured constants of this sort to check it. As a rough guide, this is the check of our binding constants. Against 553 binding constants that were measured, or follow from measured constants, ωB97M-V's values with no outer waters were 9.3 powers of ten off on average (185% of their mean size), with a mean error of +9.3."], "members": [{"member": "q = 0", "note": "[Sb(OH)₃] + H₃PO₄ + H₂O ⇌ [Sb(H₂PO₄)(OH)₂(H₂O)₂].", "ωB97M-V": 1.5, "PBE0-D3(BJ)": 2.0, "r²SCAN-D4": 2.1, "LC-ωPBE-D3(BJ)": 1.2, "CCSD(T)": -0.4}, {"member": "q = −1", "note": "[Sb(OH)₄]⁻ + H₃PO₄ ⇌ [Sb(HPO₄)(OH)₂(H₂O)]⁻ + H₂O.", "ωB97M-V": 14.6, "PBE0-D3(BJ)": 15.0, "r²SCAN-D4": 14.0, "LC-ωPBE-D3(BJ)": 15.4, "CCSD(T)": 15.5}], "agreement": {"margin": 0.5, "all methods": {"on_each_member's_sign": {"agree": 1, "disagree": 0, "too_close_to_tell": 1}, "on_each_pair's_order": {"agree": 1, "disagree": 0}}, "PBE0-D3(BJ) against ωB97M-V": {"on_each_member's_sign": {"agree": 2, "disagree": 0}, "on_each_pair's_order": {"agree": 1, "disagree": 0}, "mean_difference": 0.45, "mean_absolute_difference_as_percent_of_the_mean_size": 5.6, "mean_absolute_difference_in_changes_between_members_as_percent_of_their_mean_size": 0.8}, "r²SCAN-D4 against ωB97M-V": {"on_each_member's_sign": {"agree": 2, "disagree": 0}, "on_each_pair's_order": {"agree": 1, "disagree": 0}, "mean_difference": 0.0, "mean_absolute_difference_as_percent_of_the_mean_size": 7.5, "mean_absolute_difference_in_changes_between_members_as_percent_of_their_mean_size": 9.2}, "LC-ωPBE-D3(BJ) against ωB97M-V": {"on_each_member's_sign": {"agree": 2, "disagree": 0}, "on_each_pair's_order": {"agree": 1, "disagree": 0}, "mean_difference": 0.25, "mean_absolute_difference_as_percent_of_the_mean_size": 6.8, "mean_absolute_difference_in_changes_between_members_as_percent_of_their_mean_size": 8.4}, "CCSD(T) against ωB97M-V": {"on_each_member's_sign": {"agree": 1, "disagree": 0, "too_close_to_tell": 1}, "on_each_pair's_order": {"agree": 1, "disagree": 0}, "mean_difference": -0.5, "mean_absolute_difference_as_percent_of_the_mean_size": 17.4, "mean_absolute_difference_in_changes_between_members_as_percent_of_their_mean_size": 21.4}}}, {"quantity": "the product's shortest bond from the centre to that ligand, in Å", "methods_and_checks": ["B3LYP-D4 in C-PCM water, with no outer waters. Each species' form was chosen by ωB97M-V, allowing for outer waters, and so needn't be its lowest without them, or in another method."], "members": [{"member": "q = 0", "note": "In [Sb(H₂PO₄)(OH)₂(H₂O)₂].", "B3LYP-D4": 2.138}, {"member": "q = −1", "note": "In [Sb(HPO₄)(OH)₂(H₂O)]⁻.", "B3LYP-D4": 2.096}]}]}